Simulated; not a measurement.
{"material": "amorphous SiO₂/largely crystalline HfO₂ with an oxide layer of 50% Ga and 50% Sn", "family": "dipole layers between amorphous silica and largely crystalline hafnia", "design": {"dopant": "Sn", "codopant": "Ga", "share": 50}, "added_cations_1e14_per_cm2": {"Ga": 3.63, "Sn": 3.63}, "method": "Learned potentials made this structure. NEP89 quenched the two films, and PET-MAD relaxed them, and then, with every mass set to 25 u, melted the middle of the stack at 5000 K, held it at 3200 K for 4.5 ps, cooled it to 1400 K in 9 ps and then to 100 K, and relaxed it. r²SCAN at 500 eV (PAW, Γ point, dipole correction) then relaxed it for up to 12 steps, towards 0.12 eV/Å. Atoms tagged 0 stayed where the potentials put them, and those tagged 2 moved as one body. The undoped stacks' and crystalline oxides' values were calculated beforehand in the DFT code, with the same PAW files. A threshold shift is the vacuum step of a blank, which is the same stack with a layer of HfO₂, less this stack's.", "check_against_measurements": "This method missed its check: for six elements, differences between mean shifts were 0.32 V off, where 0.25 was allowed and predicting no change gives 0.44. That supports a large change's direction, and not its size. The other quantities are unchecked. No measured shift was compared for Ga. No measured shift was compared for Sn.", "limits": "There is no silicon channel, gate metal or fixed charge, and the layer was put at the interface by hand. The potentials have no explicit long-range electrostatics. PET-MAD's energies favour large dipoles more than r²SCAN's do, so it probably exaggerates differences between layers. The slab's free faces can set its gap. The melt's height is fixed by an assumed volume for each oxide, which the added thickness mostly repeats.", "note": "This is one small glass. Its step scatters from glass to glass by 0.6 to 1.2 V, depending on the layer, so only the mean of many is a prediction. A state's shares are as the DFT code divides it among the atoms, and another division would give other shares.", "zero_of_the_shifts": "The blank only adds HfO₂ to HfO₂, which should shift nothing, yet its vacuum step lies 0.26 ± 0.05 V from that of the stack with no layer, for an unknown cause. So the zero of these shifts is unsure by about that much, and those from the blank were mostly more negative than the measured ones.", "threshold_shift_of_all_cells_V": {"mean": 0.035, "standard_error": 0.071, "cells": 122, "mean_from_the_stack_with_no_layer": 0.296}, "left_out_of_the_mean_because": "the gap was under 0.2 eV", "r2SCAN": {"vacuum_step_hafnia_less_silica_eV": -3.269, "slab_gap_eV": 0.048, "highest_filled_state_shares": {"O": 0.93, "Si": 0.06, "Hf": 0.0, "Sn": 0.0, "Ga": 0.0}, "lowest_empty_state_shares": {"O": 0.57, "Si": 0.01, "Hf": 0.08, "Sn": 0.3, "Ga": 0.04}, "threshold_shift_V": 1.414, "largest_force_left_eV_per_angstrom": 0.116, "dopants": {"Ga": {"effective_coordination_number": 4.01, "oxygen_bond_angstrom": 1.86, "share_of_its_oxygens_on_Si": 0.44, "share_of_its_oxygens_on_Hf": 0.38}, "Sn": {"effective_coordination_number": 4.73, "oxygen_bond_angstrom": 2.038, "share_of_its_oxygens_on_Si": 0.12, "share_of_its_oxygens_on_Hf": 0.62}}, "Si_O_Si_bridges": 44, "oxygens_on_one_Si": 8, "O_O_bonds": 0}, "structure_from_the_learned_potentials": {"cell_angstrom": [10.5, 10.5, 29.0], "elements": "O O O O O O O O O O Si O O Si O Si O Si Si Si O O Si O Si Si O O O O O O O O O Si Si Si Si O O O O Si Si Si Si O O O O O O Si O Si Si Si O Si Si O O O Si O O O O O O O Hf O O Hf O O O Hf Hf O Hf O Hf Hf Hf Hf O Hf O O Hf O O O Hf Hf Hf O O O O O O O O O O O O Hf Hf O Hf Hf O O O Hf O O Hf O O O O O Hf O O O O O O Hf O O Hf O O O O Hf Sn O O O O O Ga O O O Ga O O O Ga Sn Ga O O Sn Sn O", "tags": "0000001010011001100101110011100000010111111100110101001010111010101111111112112222111122112121221122222111122212112212111111212121221221221122221111111111111111111111", "positions_angstrom": [[5.554, 1.892, 6.32], [6.562, 4.452, 5.812], [10.26, 9.547, 7.758], [0.335, 1.472, 8.876], [4.855, 10.169, 7.685], [3.696, 0.195, 5.344], [9.414, 4.566, 11.801], [0.95, 10.071, 5.431], [3.155, 8.81, 10.286], [6.982, 8.707, 7.786], [5.445, 3.518, 6.614], [5.322, 5.694, 12.824], [4.863, 1.016, 11.463], [2.313, 3.588, 6.248], [0.058, 5.784, 8.023], [3.042, 7.901, 8.862], [2.823, 5.67, 12.115], [0.138, 5.9, 6.409], [1.889, 1.726, 8.48], [5.108, 8.456, 13.984], [4.656, 7.613, 8.59], [2.215, 6.583, 9.374], [3.801, 5.846, 13.414], [8.024, 3.742, 9.705], [2.177, 0.62, 5.804], [10.296, 10.442, 9.086], [6.996, 1.69, 15.42], [2.33, 0.346, 11.926], [8.889, 2.05, 11.66], [8.821, 9.131, 5.727], [3.919, 3.954, 6.156], [5.776, 3.847, 8.204], [0.394, 7.495, 6.059], [2.238, 0.575, 7.412], [6.264, 9.827, 5.544], [5.808, 10.168, 11.486], [7.304, 8.705, 6.172], [3.35, 1.522, 11.22], [0.79, 5.866, 9.49], [1.552, 8.454, 12.446], [8.944, 0.036, 10.001], [6.214, 5.579, 10.208], [2.344, 8.5, 7.602], [1.992, 4.288, 11.767], [7.601, 5.665, 6.254], [6.919, 4.729, 9.008], [8.818, 0.432, 11.585], [5.126, 9.116, 12.508], [7.612, 5.646, 7.877], [6.972, 3.88, 12.074], [9.173, 5.46, 5.808], [9.981, 10.396, 12.596], [2.057, 3.175, 7.795], [10.387, 9.056, 6.215], [0.775, 9.667, 10.126], [5.102, 0.3, 6.2], [6.476, 5.402, 11.787], [5.566, 8.991, 8.55], [1.193, 4.504, 10.351], [1.928, 9.34, 11.17], [8.346, 3.477, 11.278], [7.103, 7.134, 5.717], [1.164, 9.341, 15.005], [1.957, 2.213, 5.382], [9.401, 6.161, 11.83], [1.336, 4.87, 5.898], [5.93, 9.527, 10.03], [7.751, 6.465, 12.117], [3.076, 3.037, 11.694], [10.198, 6.651, 10.518], [2.933, 1.493, 9.679], [7.309, 10.5, 12.047], [4.552, 3.089, 18.294], [9.956, 1.534, 17.874], [8.359, 7.171, 19.887], [1.279, 7.325, 22.124], [10.32, 1.594, 14.84], [4.968, 4.728, 19.379], [8.279, 5.96, 23.6], [10.029, 4.66, 23.228], [4.781, 2.076, 22.127], [4.781, 5.957, 23.596], [9.917, 5.845, 19.64], [8.344, 1.718, 20.038], [1.27, 2.874, 17.914], [8.499, 8.319, 17.58], [6.527, 9.909, 23.226], [6.532, 4.664, 23.227], [6.54, 7.565, 17.967], [6.48, 0.568, 19.473], [6.528, 8.436, 21.834], [8.22, 4.615, 20.023], [1.278, 2.074, 22.128], [1.288, 9.806, 19.893], [1.278, 8.765, 23.649], [8.277, 0.707, 23.603], [4.699, 8.548, 18.272], [10.083, 0.209, 19.512], [10.027, 9.911, 23.227], [3.03, 3.186, 21.842], [10.029, 3.186, 21.84], [8.276, 8.766, 23.646], [4.782, 3.517, 23.653], [4.693, 9.786, 19.818], [2.976, 1.774, 17.882], [4.798, 7.158, 19.906], [8.103, 5.054, 14.875], [4.776, 0.707, 23.598], [10.029, 8.436, 21.837], [3.029, 8.438, 21.836], [2.466, 1.748, 14.382], [8.278, 7.324, 22.121], [3.123, 5.928, 19.472], [1.007, 6.813, 15.618], [4.778, 7.325, 22.122], [3.03, 4.66, 23.229], [1.181, 1.882, 19.831], [1.28, 5.956, 23.597], [8.743, 3.259, 16.525], [6.634, 5.958, 19.394], [0.982, 3.946, 16.116], [2.626, 4.208, 18.575], [9.915, 5.406, 16.257], [1.275, 6.643, 19.974], [8.28, 3.517, 23.653], [8.192, 9.851, 19.091], [10.026, 5.908, 21.641], [7.279, 4.866, 17.73], [8.279, 2.074, 22.128], [4.694, 1.822, 19.959], [1.278, 3.514, 23.656], [3.022, 0.659, 21.642], [4.911, 9.609, 15.117], [3.029, 5.909, 21.642], [10.025, 0.658, 21.643], [2.899, 0.388, 19.503], [4.779, 8.765, 23.65], [6.526, 0.659, 21.642], [8.376, 3.207, 18.64], [8.87, 7.287, 15.799], [1.276, 0.706, 23.601], [6.531, 5.909, 21.639], [6.532, 3.187, 21.839], [3.028, 9.912, 23.227], [1.062, 0.515, 13.767], [1.076, 3.964, 13.05], [8.04, 9.91, 16.224], [10.256, 4.239, 18.415], [10.375, 9.245, 17.749], [5.035, 3.602, 16.439], [8.001, 6.84, 14.235], [3.407, 4.768, 14.515], [6.497, 7.755, 14.35], [5.756, 10.267, 17.674], [2.038, 3.523, 14.562], [2.956, 9.622, 17.748], [9.836, 6.868, 13.265], [6.574, 2.258, 18.273], [6.222, 0.045, 15.92], [6.878, 3.81, 15.911], [0.862, 7.784, 13.978], [9.903, 6.681, 17.812], [3.079, 7.147, 17.842], [1.539, 8.402, 16.952], [8.927, 1.222, 16.047], [3.847, 7.379, 14.036]]}, "structure_after_r2SCAN": {"cell_angstrom": [10.5, 10.5, 29.0], "elements": "O O O O O O O O O O Si O O Si O Si O Si Si Si O O Si O Si Si O O O O O O O O O Si Si Si Si O O O O Si Si Si Si O O O O O O Si O Si Si Si O Si Si O O O Si O O O O O O O Hf O O Hf O O O Hf Hf O Hf O Hf Hf Hf Hf O Hf O O Hf O O O Hf Hf Hf O O O O O O O O O O O O Hf Hf O Hf Hf O O O Hf O O Hf O O O O O Hf O O O O O O Hf O O Hf O O O O Hf Sn O O O O O Ga O O O Ga O O O Ga Sn Ga O O Sn Sn O", "tags": "0000001010011001100101110011100000010111111100110101001010111010101111111112112222111122112121221122222111122212112212111111212121221221221122221111111111111111111111", "positions_angstrom": [[5.554, 1.892, 6.32], [6.562, 4.452, 5.812], [10.26, 9.547, 7.758], [0.335, 1.472, 8.876], [4.855, 10.169, 7.685], [3.696, 0.195, 5.344], [9.396, 4.628, 11.783], [0.95, 10.071, 5.431], [3.194, 8.953, 10.163], [6.982, 8.707, 7.786], [5.445, 3.518, 6.614], [5.332, 5.765, 12.84], [4.918, 1.124, 11.398], [2.313, 3.588, 6.248], [0.058, 5.784, 8.023], [3.036, 7.961, 8.765], [2.875, 5.73, 11.994], [0.138, 5.9, 6.409], [1.889, 1.726, 8.48], [5.004, 8.594, 13.912], [4.656, 7.613, 8.59], [2.205, 6.691, 9.406], [3.772, 5.96, 13.328], [8.007, 3.748, 9.724], [2.177, 0.62, 5.804], [10.296, 10.442, 9.086], [6.901, 1.963, 15.125], [2.356, 0.424, 11.898], [8.866, 2.081, 11.672], [8.821, 9.131, 5.727], [3.919, 3.954, 6.156], [5.776, 3.847, 8.204], [0.394, 7.495, 6.059], [2.238, 0.575, 7.412], [6.264, 9.827, 5.544], [5.808, 10.244, 11.434], [7.304, 8.705, 6.172], [3.39, 1.59, 11.175], [0.811, 5.931, 9.446], [1.667, 8.448, 12.33], [8.929, 0.06, 9.986], [6.178, 5.57, 10.196], [2.356, 8.498, 7.499], [2.042, 4.356, 11.645], [7.601, 5.665, 6.254], [6.919, 4.729, 9.008], [8.803, 0.463, 11.555], [5.017, 9.283, 12.464], [7.612, 5.646, 7.877], [6.979, 3.944, 12.113], [9.173, 5.46, 5.808], [9.977, 10.415, 12.554], [2.057, 3.175, 7.795], [10.387, 9.056, 6.215], [0.757, 9.693, 10.146], [5.102, 0.3, 6.2], [6.454, 5.446, 11.768], [5.566, 8.991, 8.55], [1.214, 4.547, 10.262], [1.99, 9.404, 11.096], [8.339, 3.516, 11.292], [7.103, 7.134, 5.717], [1.124, 9.553, 14.827], [1.957, 2.213, 5.382], [9.391, 6.22, 11.747], [1.336, 4.87, 5.898], [5.966, 9.547, 10.019], [7.727, 6.551, 12.027], [3.128, 3.107, 11.639], [10.187, 6.695, 10.45], [2.952, 1.517, 9.656], [7.302, 10.52, 12.048], [4.446, 3.415, 18.014], [9.902, 1.81, 17.589], [8.267, 7.499, 19.609], [1.186, 7.66, 21.828], [10.205, 1.871, 14.532], [4.878, 5.07, 19.072], [8.186, 6.295, 23.304], [9.937, 4.995, 22.932], [4.689, 2.411, 21.831], [4.689, 6.292, 23.3], [9.823, 6.158, 19.353], [8.268, 2.043, 19.755], [1.174, 3.177, 17.668], [8.415, 8.624, 17.305], [6.435, 10.244, 22.93], [6.439, 4.999, 22.931], [6.457, 7.885, 17.682], [6.402, 0.891, 19.184], [6.435, 8.772, 21.538], [8.11, 4.948, 19.745], [1.186, 2.41, 21.832], [1.211, 10.134, 19.635], [1.185, 9.1, 23.353], [8.184, 1.042, 23.307], [4.625, 8.891, 17.951], [9.998, 0.512, 19.23], [9.934, 10.246, 22.931], [2.937, 3.521, 21.546], [9.937, 3.522, 21.544], [8.183, 9.101, 23.35], [4.69, 3.852, 23.357], [4.616, 10.11, 19.526], [2.887, 2.094, 17.607], [4.705, 7.496, 19.608], [8.055, 5.334, 14.68], [4.683, 1.042, 23.303], [9.937, 8.771, 21.541], [2.936, 8.773, 21.541], [2.411, 1.899, 14.374], [8.186, 7.66, 21.825], [3.042, 6.257, 19.173], [0.932, 7.049, 15.454], [4.686, 7.66, 21.826], [2.938, 4.995, 22.933], [1.092, 2.199, 19.574], [1.187, 6.291, 23.301], [8.633, 3.512, 16.28], [6.54, 6.29, 19.088], [0.854, 4.197, 15.886], [2.538, 4.528, 18.311], [9.839, 5.722, 15.978], [1.185, 6.967, 19.673], [8.187, 3.852, 23.357], [8.098, 10.179, 18.82], [9.934, 6.243, 21.345], [7.192, 5.183, 17.441], [8.187, 2.409, 21.832], [4.599, 2.16, 19.678], [1.186, 3.849, 23.36], [2.929, 0.994, 21.346], [4.801, 9.708, 15.095], [2.936, 6.244, 21.346], [9.932, 0.993, 21.347], [2.821, 0.707, 19.22], [4.686, 9.1, 23.354], [6.434, 0.994, 21.346], [8.282, 3.535, 18.375], [8.806, 7.617, 15.53], [1.183, 1.041, 23.305], [6.438, 6.244, 21.343], [6.439, 3.522, 21.543], [2.935, 10.247, 22.931], [1.027, 0.722, 13.631], [1.076, 4.035, 12.888], [7.955, 10.216, 15.969], [10.17, 4.531, 18.186], [10.294, 9.524, 17.521], [4.969, 3.892, 16.177], [7.934, 7.099, 14.0], [3.31, 4.937, 14.45], [6.417, 7.944, 14.247], [5.679, 10.626, 17.41], [1.978, 3.679, 14.428], [2.858, 9.95, 17.496], [9.826, 6.977, 13.15], [6.485, 2.584, 18.011], [6.136, 0.324, 15.644], [6.8, 4.086, 15.639], [0.792, 7.985, 13.809], [9.763, 6.97, 17.545], [3.014, 7.47, 17.544], [1.466, 8.697, 16.72], [8.842, 1.517, 15.775], [3.796, 7.486, 13.948]]}, "run_times": ["melt and quench of 2 cells with the learned potential PET-MAD, 64 runs (166 atoms): 2,485 to 5,979 s each on 4 vCPUs (AMD EPYC, Intel Xeon).", "r²SCAN relaxation, 128 runs (166 atoms): 150 to 1,558 s each on 16 vCPUs (AMD EPYC, Intel Xeon).", "HSE06 single point, 4 runs (166 atoms): 434 to 637 s each on 16 vCPUs (AMD EPYC)."]}